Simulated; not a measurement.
{"formula": "FrPuSbO6", "space_group": "Imma", "property": "relaxed structure and formation energy", "method": {"name": "r²SCAN+U (U = 1 eV on Pu)", "program": "dft", "known_error": "On 18 oxides and halides of Np and Pu in our tests, each left out of the fit of its elements' energies, it missed measured formation enthalpies by 0.04 eV per atom on average, but, partly against estimated enthalpies, it put some halides 0.05 to 0.27 too low."}, "notes": ["DFT took every step of the relaxation. No distortion of lower symmetry was looked for, except any that an order of spins or orbitals brings, so the crystal may be unstable against one.", "The values with spin–orbit coupling rest on a further run, with no atom moved and the spins started along c. All the others leave it out.", "The hull is built from a list of measured and predicted phases of these elements, in the same method. Most of those were relaxed by a learned potential and then loosely by DFT, which in a few left the potential's cell as it was.", "The energies of the metals with a U, and of O₂, F₂ and Cl₂, each have a shift that is fitted to measured formation enthalpies.", "The density takes Pu's mass number as 244.", "A label such as O1 counts that element's sites, in the structure's order.", "Our list of phases has no other structure of this formula, so none was compared.", "Nearly all the compounds of Fr from which the hull is built are copies of like elements' compounds, so a missing competing phase is likelier than usual.", "The moments on plutonium are the spins alone, without the orbital moment, which opposes the spin and is usually as large or larger. The real moments on plutonium, and their order, may be quite different, or they may vanish.", "Francium and plutonium have no stable isotopes, so this crystal is radioactive.", "The formation energy isn't corrected for spin–orbit coupling.", "In our tests on NpO₂ and PuO₂, the gap in r²SCAN+U was 0.9 to 1.4 eV too narrow (against the measured gaps in McCleskey et al., J. Appl. Phys. 113, 013515, 2013).", "With spin–orbit coupling a gap in r²SCAN+U is usually too narrow, so it needn't be nearer the real one than the gap without.", "r²SCAN+U can choose the wrong magnetic order, or give one to a crystal that really has none."], "caution": "Some of these results are doubtful; see the notes after them.", "values": {"formation_energy_eV_per_atom": -2.16, "energy_above_hull_meV_per_atom": 52, "band_gap_eV": 1.07, "gap_is_direct": false, "least_direct_gap_eV": 1.2, "density_g_per_cm3": 7.42, "volume_Å3_per_atom": 17.04, "magnetic_order": "antiferromagnetic", "kind_of_order_is_decided_in_this_method": true, "net_moment_μB_per_formula_unit": 0.0, "band_gap_with_spin_orbit_eV": 0.9, "dimensions_of_bonding": 3, "is_polar": false, "nearest_neighbours_Å": {"Sb–O": 1.96, "Pu–O": 2.04, "Fr–O": 3.26}, "neighbours": {"Fr": "12 O at 3.26 to 3.74 Å [6 more O at 3.95 to 3.97 Å]", "Pu": "6 O (4 at 2.04 and 2 at 2.09 Å) [PuO₆ octahedron]", "Sb": "6 O (2 at 1.96 and 4 at 1.99 Å) [SbO₆ octahedron, angles 87 to 93°]", "O1": "2 Sb at 1.96 Å (137° apart) and 1 Fr at 3.26 Å", "O2": "2 Pu at 2.09 Å (138° apart) and 3 Fr (1 at 3.34 and 2 at 3.69 Å)", "O3": "1 Sb at 1.99 Å, 1 Pu at 2.04 Å and 2 Fr at 3.33 and 3.74 Å"}, "shortest_distances_of_other_pairs_Å": {"Sb–Sb": 3.65, "Pu–Sb": 3.79, "Pu–Pu": 3.91}, "lowest_mixture_of_other_formulas": [{"formula": "Fr2Sb4O11", "space_group": "C2/m", "share_of_atoms": 0.472, "formation_energy_eV_per_atom": -1.76, "structure_is_by_analogy": true}, {"formula": "PuO2", "space_group": "Fm-3m", "share_of_atoms": 0.233, "formation_energy_eV_per_atom": -3.613, "structure_is_from": "the Materials Project"}, {"formula": "Fr2Pu2O7", "space_group": "C2/m", "share_of_atoms": 0.183, "formation_energy_eV_per_atom": -2.525, "structure_is_by_analogy": true}, {"formula": "Fr(O2)2", "space_group": "Cmce", "share_of_atoms": 0.111, "formation_energy_eV_per_atom": -0.67, "structure_is_by_analogy": true}], "energy_above_that_mixture_meV_per_atom": 52}, "structure": {"cell": {"a": 7.296, "b": 7.821, "c": 10.748}, "sites": [["Fr", "4e", 0, 0.25, 0.6201], ["Pu", "4a", 0, 0, 0], ["Sb", "4c", 0.25, 0.25, 0.25], ["O", "4e", 0, 0.25, 0.3166], ["O", "4e", 0, 0.25, 0.9305], ["O", "16j", 0.1959, 0.067, 0.1262]], "relaxed_in": "r²SCAN+U (U = 1 eV on Pu)", "before_relaxation": {"source": "a guess, made by putting other elements into another crystal's structure, with its cell estimated from like compounds, by learned potentials and a fit to DFT's volumes", "space_group": "Imma", "cell": {"a": 7.361, "b": 7.863, "c": 10.795}, "sites": [["Fr", "4e", 0, 0.25, 0.6104], ["Pu", "4a", 0, 0, 0], ["Sb", "4c", 0.25, 0.25, 0.25], ["O", "4e", 0, 0.25, 0.3154], ["O", "4e", 0, 0.25, 0.9311], ["O", "16j", 0.1959, 0.0669, 0.1249]]}}, "notes_on_the_results": {"notes": ["Through its 6 O, Pu shares corners with 2 Pu (Pu–O–Pu 138°) and 4 Sb. Through its 6 O, Sb shares corners with 4 Pu and 2 Sb (Sb–O–Sb 137°). That count leaves out Fr.", "The formation energy is relative to bcc Fr (a calculated form, as the solid has never been made), Pu's fitted energy, rhombohedral Sb and O₂'s fitted energy.", "The relaxed crystal is itself among the listed phases, one built by analogy with a form of CsUSbO₆.", "Occupations of the f shells' natural orbitals, out of 1 for each spin, with U = 1 eV on Pu: Pu, majority 0.99, 0.98, 0.49, 0.41, 0.33, 0.22, 0.20 and minority 0.28, 0.27, 0.20, 0.16, 0.14, 0.09, 0.00. These 5f orbitals are found without spin–orbit coupling, which would mix them, so the real states are combinations of them.", "The electrons with a U may settle in several states, and this is the lowest that a search found in this cell.", "The band gap is indirect, from the zone-boundary point k = (0, 0.5, 0.5) to the zone-boundary point k = (0, 0, 1). The least direct gap lies at the zone-boundary point k = (0, 0, 1). Here k is in the reciprocal axes of the conventional cell."]}, "run_times": {"relaxation_and_ground_state": ["r²SCAN+U single point, 9 runs (18 atoms): from 36 s (72 k-points, light settings) to 85 s (3×3×3 k-mesh, spin-polarised) on 4 vCPUs (Intel Xeon), summing to 9.6 min.", "r²SCAN+U single point, 11 runs (spin-polarised): from 29 s (18 atoms, 72 k-points, light settings) to 1.8 min (36 atoms, 32 k-points, light settings) on 16 vCPUs (Intel Xeon), summing to 11 min.", "r²SCAN+U search for the lowest filling of the orbitals, 2 runs (18 atoms, 2×2×2 k-mesh, spin-polarised, light settings): 42 s to 3.0 min each on 4 vCPUs (Intel Xeon).", "r²SCAN+U relaxation (18 atoms, 72 k-points, spin-polarised, 5 steps): 97 s on 16 vCPUs (Intel Xeon).", "r²SCAN+U single point with band energies, 3 runs (18 atoms, spin-polarised): from 35 s (3×3×3 k-mesh, bands at 14 k-points) to 82 s (5×5×5 k-mesh, bands at 80 k-points) on 16 vCPUs (Intel Xeon), summing to 3.3 min.", "r²SCAN+U+SOC single point with band energies, 2 runs (18 atoms, 3×3×3 k-mesh): 4.4 min (bands at 14 k-points) and 17 min (with a search for the band edges over many further k-points) on 16 vCPUs (Intel Xeon).", "Together these used 11 vCPU-hours."]}}